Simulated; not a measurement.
{"series": "Single H atoms in oxygen vacancies in amorphous In–Si oxide (In:Si = 5:1)", "what_changes": "the site, named by the metals about the O that was taken out", "about": "These values are gathered from the members' own records, and the series may have further members that aren't given here. A pair of members is compared in the methods that have both. The methods disagree on it if two put it in opposite orders, each by more than any stated margin, and it's otherwise too close to tell if one is within that margin. Signs are counted likewise. A percentage is null where the mean size is within the margin. Agreement between methods doesn't show that they're right.", "quantities": [{"quantity": "the level (+1/−1) from the conduction edge, in eV", "methods_and_checks": ["Plane-wave PAW DFT, in periodic amorphous cells of 52 to 72 metal atoms that a learned potential quenched and r²SCAN relaxed. r²SCAN found the structures, and the hybrids are single points there. DD-PBE0 has 1/ε∞ of exact exchange, and HISS is a double range-separated hybrid. \"HSE06, relaxed\" is no single point, but has each structure converged again in HSE06. At each charge DFT relaxed starting structures about the site, and for a full shell that stayed there a learned potential proposed more. The lowest form at the site was taken, which needn't be the lowest in the cell. Where hops were searched, it then settled, step by step, into any lower minimum that it reaches with its electrons kept, either over less than 0.2 eV or, if that minimum is no hop away, by a way no higher than its lowest hop. Values are for the settled form unless they say otherwise. Only forms with the H on metal were searched, and a hydroxyl beside trapped electrons may lie lower, as one did by 1.1 eV in r²SCAN in a cell of amorphous SnO₂. Further electrons count as the defect's if a metal within 4.2 Å of the H has a good share of them, so their trap may be a new bond beside it. Some starts at −1 moved metals, an O or the H by 1 to 3 Å to make room for one, and how fast such a form arises is unknown. The learned potential followed up only the first round of those starts, and only where that gave a new or lower form. A formation energy has the Fermi level at the conduction edge, counts O from ½O₂ and H from ½H₂ at rest, and has Kumagai and Oba's correction for a charge's images. A level (q/q′) is the Fermi level at which those charges tie. Levels are counted from the same method's conduction edge in the perfect cell, with its atoms at rest, so a negative one is in the gap and a positive one in the band. A site that has no such form, as one that traps nothing, has no value. A random sample of defects was repeated, across some tens of amorphous oxides of In or Sn with various other cations. From each method's conduction edge, 136 levels lay on average 0.53 eV higher in r²SCAN than in the RPA with G₀W₀'s edge, and 0.38 higher in HSE06 (20 and 14% of G₀W₀'s gap). DD-PBE0's and HISS's differed from the RPA's by 2 and 4% of it (root mean squares), though their gaps are 19 and 23% wider. None of those was a one-electron level, or that of a hydroxyl's own search. Shallow forms may ionise in a larger cell. Nothing that this method gives for defects in this film has been checked against measurements. Against six measured amorphous oxides with Sn or Mg, HSE06's gaps were on average 31% too narrow, and HISS's and DD-PBE0's 12 and 15% off (root mean squares). What follows is of the same method in oxides of In, Ga and Zn alone. We found no measured thermodynamic level or formation energy of this defect in an amorphous film, so those and their trends with composition are unchecked. In crystalline ZnO, r²SCAN makes H on an O site a shallow donor, as is observed. Five of hydrogen's harmonic wavenumbers in crystalline ZnO and In₂O₃ were 5.3% from measured ones in r²SCAN (root mean square, with the stretches' anharmonicity taken out), which just misses our bar of 5%. This defect's two were 8% low and 5% high. HSE06's gap of amorphous InGaZnO₄ is 21% under measured ones, and DD-PBE0's and HISS's are 8 to 9% over."], "members": [{"member": "cell 1, site 109 (In4)", "note": "Its trapped form is shallow in r²SCAN.", "r²SCAN": 0.69, "HSE06": 0.47, "DD-PBE0": 0.09, "HISS": 0.11, "HSE06, relaxed": 0.45}, {"member": "cell 1, site 111 (In4)", "r²SCAN": 1.82, "HSE06": 1.59, "DD-PBE0": 1.2, "HISS": 1.25, "HSE06, relaxed": 1.55}, {"member": "cell 2, site 64 (In4)", "note": "Its trapped form is shallow in r²SCAN.", "r²SCAN": 1.2, "HSE06": 1.06, "DD-PBE0": 0.69, "HISS": 0.83, "HSE06, relaxed": 1.01}, {"member": "cell 2, site 80 (In2Si)", "note": "Its trapped form is shallow in r²SCAN.", "r²SCAN": 1.5, "HSE06": 1.38, "DD-PBE0": 1.01, "HISS": 1.12, "HSE06, relaxed": 1.33}, {"member": "cell 3, site 75 (In4)", "note": "Its trapped form is shallow in r²SCAN.", "r²SCAN": 0.68, "HSE06": 0.53, "DD-PBE0": 0.15, "HISS": 0.29, "HSE06, relaxed": 0.49}, {"member": "cell 3, site 82 (In2Si)", "note": "Its trapped form is shallow in r²SCAN.", "r²SCAN": 0.95, "HSE06": 0.82, "DD-PBE0": 0.45, "HISS": 0.6, "HSE06, relaxed": 0.76}, {"member": "cell 4, site 118 (In4)", "note": "Its trapped form is shallow in r²SCAN.", "r²SCAN": 0.9, "HSE06": 0.7, "DD-PBE0": 0.32, "HISS": 0.4, "HSE06, relaxed": 0.65}, {"member": "cell 4, site 76 (In2Si)", "note": "Its trapped form is shallow in r²SCAN.", "r²SCAN": 1.24, "HSE06": 1.13, "DD-PBE0": 0.77, "HISS": 0.92, "HSE06, relaxed": 1.1}, {"member": "cell 5, site 101 (In2Si)", "note": "Its trapped form is shallow in r²SCAN.", "r²SCAN": 1.09, "HSE06": 0.96, "DD-PBE0": 0.59, "HISS": 0.76, "HSE06, relaxed": 0.91}, {"member": "cell 5, site 87 (In2Si)", "r²SCAN": 1.03, "HSE06": 0.9, "DD-PBE0": 0.53, "HISS": 0.69, "HSE06, relaxed": 0.82}, {"member": "cell 6, site 103 (In3)", "note": "Its trapped form is shallow in r²SCAN.", "r²SCAN": 0.76, "HSE06": 0.59, "DD-PBE0": 0.22, "HISS": 0.32, "HSE06, relaxed": 0.53}, {"member": "cell 6, site 98 (In3)", "note": "Its trapped form is shallow in r²SCAN.", "r²SCAN": 1.3, "HSE06": 1.12, "DD-PBE0": 0.74, "HISS": 0.84, "HSE06, relaxed": 1.07}], "agreement": {"margin": 0.05, "all methods": {"on_each_member's_sign": {"agree": 12, "disagree": 0}, "on_each_pair's_order": {"agree": 60, "disagree": 1, "too_close_to_tell": 5}}, "HSE06 against r²SCAN": {"on_each_member's_sign": {"agree": 12, "disagree": 0}, "on_each_pair's_order": {"agree": 62, "disagree": 0, "too_close_to_tell": 4}, "mean_difference": -0.159, "mean_absolute_difference_as_percent_of_the_mean_size": 14.5, "mean_absolute_difference_in_changes_between_members_as_percent_of_their_mean_size": 11.8}, "DD-PBE0 against r²SCAN": {"on_each_member's_sign": {"agree": 12, "disagree": 0}, "on_each_pair's_order": {"agree": 61, "disagree": 0, "too_close_to_tell": 5}, "mean_difference": -0.533, "mean_absolute_difference_as_percent_of_the_mean_size": 48.6, "mean_absolute_difference_in_changes_between_members_as_percent_of_their_mean_size": 13.9}, "HISS against r²SCAN": {"on_each_member's_sign": {"agree": 12, "disagree": 0}, "on_each_pair's_order": {"agree": 60, "disagree": 1, "too_close_to_tell": 5}, "mean_difference": -0.419, "mean_absolute_difference_as_percent_of_the_mean_size": 38.2, "mean_absolute_difference_in_changes_between_members_as_percent_of_their_mean_size": 26.5}, "HSE06, relaxed against r²SCAN": {"on_each_member's_sign": {"agree": 12, "disagree": 0}, "on_each_pair's_order": {"agree": 61, "disagree": 0, "too_close_to_tell": 5}, "mean_difference": -0.207, "mean_absolute_difference_as_percent_of_the_mean_size": 18.9, "mean_absolute_difference_in_changes_between_members_as_percent_of_their_mean_size": 11.1}}}, {"quantity": "the level (+1/−1) from the conduction edge once each charge has made the most downhill of its lowest few hops, if any, in eV", "methods_and_checks": ["Plane-wave PAW DFT, in periodic amorphous cells of 52 to 72 metal atoms that a learned potential quenched and r²SCAN relaxed. r²SCAN found the structures, and the hybrids are single points there. DD-PBE0 has 1/ε∞ of exact exchange, and HISS is a double range-separated hybrid. \"HSE06, relaxed\" is no single point, but has each structure converged again in HSE06. At each charge DFT relaxed starting structures about the site, and for a full shell that stayed there a learned potential proposed more. The lowest form at the site was taken, which needn't be the lowest in the cell. Where hops were searched, it then settled, step by step, into any lower minimum that it reaches with its electrons kept, either over less than 0.2 eV or, if that minimum is no hop away, by a way no higher than its lowest hop. Values are for the settled form unless they say otherwise. Only forms with the H on metal were searched, and a hydroxyl beside trapped electrons may lie lower, as one did by 1.1 eV in r²SCAN in a cell of amorphous SnO₂. Further electrons count as the defect's if a metal within 4.2 Å of the H has a good share of them, so their trap may be a new bond beside it. Some starts at −1 moved metals, an O or the H by 1 to 3 Å to make room for one, and how fast such a form arises is unknown. The learned potential followed up only the first round of those starts, and only where that gave a new or lower form. A formation energy has the Fermi level at the conduction edge, counts O from ½O₂ and H from ½H₂ at rest, and has Kumagai and Oba's correction for a charge's images. A level (q/q′) is the Fermi level at which those charges tie. Levels are counted from the same method's conduction edge in the perfect cell, with its atoms at rest, so a negative one is in the gap and a positive one in the band. A site that has no such form, as one that traps nothing, has no value. A random sample of defects was repeated, across some tens of amorphous oxides of In or Sn with various other cations. From each method's conduction edge, 136 levels lay on average 0.53 eV higher in r²SCAN than in the RPA with G₀W₀'s edge, and 0.38 higher in HSE06 (20 and 14% of G₀W₀'s gap). DD-PBE0's and HISS's differed from the RPA's by 2 and 4% of it (root mean squares), though their gaps are 19 and 23% wider. None of those was a one-electron level, or that of a hydroxyl's own search. Shallow forms may ionise in a larger cell. Nothing that this method gives for defects in this film has been checked against measurements. Against six measured amorphous oxides with Sn or Mg, HSE06's gaps were on average 31% too narrow, and HISS's and DD-PBE0's 12 and 15% off (root mean squares). What follows is of the same method in oxides of In, Ga and Zn alone. We found no measured thermodynamic level or formation energy of this defect in an amorphous film, so those and their trends with composition are unchecked. In crystalline ZnO, r²SCAN makes H on an O site a shallow donor, as is observed. Five of hydrogen's harmonic wavenumbers in crystalline ZnO and In₂O₃ were 5.3% from measured ones in r²SCAN (root mean square, with the stretches' anharmonicity taken out), which just misses our bar of 5%. This defect's two were 8% low and 5% high. HSE06's gap of amorphous InGaZnO₄ is 21% under measured ones, and DD-PBE0's and HISS's are 8 to 9% over."], "members": [{"member": "cell 1, site 109 (In4)", "note": "Its trapped form is shallow in r²SCAN.", "r²SCAN": 0.97, "HSE06": 0.81, "DD-PBE0": 0.42, "HISS": 0.4, "HSE06, relaxed": 0.78}, {"member": "cell 1, site 111 (In4)", "r²SCAN": 2.08, "HSE06": 1.91, "DD-PBE0": 1.49, "HISS": 1.44, "HSE06, relaxed": 1.86}, {"member": "cell 2, site 64 (In4)", "note": "Its trapped form is shallow in r²SCAN.", "r²SCAN": 1.2, "HSE06": 1.06, "DD-PBE0": 0.69, "HISS": 0.83, "HSE06, relaxed": 1.01}, {"member": "cell 2, site 80 (In2Si)", "note": "Its trapped form is shallow in r²SCAN.", "r²SCAN": 1.63, "HSE06": 1.55, "DD-PBE0": 1.16, "HISS": 1.17, "HSE06, relaxed": 1.49}, {"member": "cell 3, site 75 (In4)", "note": "Its trapped form is shallow in r²SCAN.", "r²SCAN": 0.9, "HSE06": 0.83, "DD-PBE0": 0.45, "HISS": 0.57, "HSE06, relaxed": 0.77}, {"member": "cell 3, site 82 (In2Si)", "note": "Its trapped form is shallow in r²SCAN.", "r²SCAN": 0.95, "HSE06": 0.82, "DD-PBE0": 0.45, "HISS": 0.6, "HSE06, relaxed": 0.76}, {"member": "cell 4, site 118 (In4)", "note": "Its trapped form is shallow in r²SCAN.", "HSE06": 1.01, "DD-PBE0": 0.61, "HISS": 0.59, "HSE06, relaxed": 0.96}, {"member": "cell 4, site 76 (In2Si)", "note": "Its trapped form is shallow in r²SCAN.", "r²SCAN": 1.24, "HSE06": 1.13, "DD-PBE0": 0.77, "HISS": 0.92, "HSE06, relaxed": 1.1}, {"member": "cell 5, site 101 (In2Si)", "note": "Its trapped form is shallow in r²SCAN.", "r²SCAN": 1.09, "HSE06": 0.96, "DD-PBE0": 0.59, "HISS": 0.76, "HSE06, relaxed": 0.91}, {"member": "cell 5, site 87 (In2Si)", "r²SCAN": 1.03, "HSE06": 0.9, "DD-PBE0": 0.53, "HISS": 0.69, "HSE06, relaxed": 0.82}, {"member": "cell 6, site 103 (In3)", "note": "Its trapped form is shallow in r²SCAN.", "r²SCAN": 1.25, "HSE06": 1.15, "DD-PBE0": 0.76, "HISS": 0.8, "HSE06, relaxed": 1.1}, {"member": "cell 6, site 98 (In3)", "note": "Its trapped form is shallow in r²SCAN.", "r²SCAN": 1.45, "HSE06": 1.28, "DD-PBE0": 0.88, "HISS": 0.87, "HSE06, relaxed": 1.24}]}, {"quantity": "the formation energy at charge +1, in eV", "methods_and_checks": ["Plane-wave PAW DFT, in periodic amorphous cells of 52 to 72 metal atoms that a learned potential quenched and r²SCAN relaxed. r²SCAN found the structures, and the hybrids are single points there. DD-PBE0 has 1/ε∞ of exact exchange, and HISS is a double range-separated hybrid. \"HSE06, relaxed\" is no single point, but has each structure converged again in HSE06. At each charge DFT relaxed starting structures about the site, and for a full shell that stayed there a learned potential proposed more. The lowest form at the site was taken, which needn't be the lowest in the cell. Where hops were searched, it then settled, step by step, into any lower minimum that it reaches with its electrons kept, either over less than 0.2 eV or, if that minimum is no hop away, by a way no higher than its lowest hop. Values are for the settled form unless they say otherwise. Only forms with the H on metal were searched, and a hydroxyl beside trapped electrons may lie lower, as one did by 1.1 eV in r²SCAN in a cell of amorphous SnO₂. Further electrons count as the defect's if a metal within 4.2 Å of the H has a good share of them, so their trap may be a new bond beside it. Some starts at −1 moved metals, an O or the H by 1 to 3 Å to make room for one, and how fast such a form arises is unknown. The learned potential followed up only the first round of those starts, and only where that gave a new or lower form. A formation energy has the Fermi level at the conduction edge, counts O from ½O₂ and H from ½H₂ at rest, and has Kumagai and Oba's correction for a charge's images. A level (q/q′) is the Fermi level at which those charges tie. Levels are counted from the same method's conduction edge in the perfect cell, with its atoms at rest, so a negative one is in the gap and a positive one in the band. A site that has no such form, as one that traps nothing, has no value. A random sample of defects was repeated, across some tens of amorphous oxides of In or Sn with various other cations. From each method's conduction edge, 136 levels lay on average 0.53 eV higher in r²SCAN than in the RPA with G₀W₀'s edge, and 0.38 higher in HSE06 (20 and 14% of G₀W₀'s gap). DD-PBE0's and HISS's differed from the RPA's by 2 and 4% of it (root mean squares), though their gaps are 19 and 23% wider. None of those was a one-electron level, or that of a hydroxyl's own search. Shallow forms may ionise in a larger cell. Nothing that this method gives for defects in this film has been checked against measurements. Against six measured amorphous oxides with Sn or Mg, HSE06's gaps were on average 31% too narrow, and HISS's and DD-PBE0's 12 and 15% off (root mean squares). What follows is of the same method in oxides of In, Ga and Zn alone. We found no measured thermodynamic level or formation energy of this defect in an amorphous film, so those and their trends with composition are unchecked. In crystalline ZnO, r²SCAN makes H on an O site a shallow donor, as is observed. Five of hydrogen's harmonic wavenumbers in crystalline ZnO and In₂O₃ were 5.3% from measured ones in r²SCAN (root mean square, with the stretches' anharmonicity taken out), which just misses our bar of 5%. This defect's two were 8% low and 5% high. HSE06's gap of amorphous InGaZnO₄ is 21% under measured ones, and DD-PBE0's and HISS's are 8 to 9% over."], "members": [{"member": "cell 1, site 109 (In4)", "r²SCAN": 3.18, "HSE06": 3.12, "DD-PBE0": 3.54, "HISS": 3.76, "HSE06, relaxed": 3.13}, {"member": "cell 1, site 111 (In4)", "r²SCAN": 2.49, "HSE06": 2.37, "DD-PBE0": 2.77, "HISS": 2.94, "HSE06, relaxed": 2.42}, {"member": "cell 2, site 64 (In4)", "note": "Its own metals are In3.", "r²SCAN": 2.36, "HSE06": 2.18, "DD-PBE0": 2.56, "HISS": 2.61, "HSE06, relaxed": 2.24}, {"member": "cell 2, site 80 (In2Si)", "r²SCAN": 3.5, "HSE06": 3.42, "DD-PBE0": 3.83, "HISS": 4.06, "HSE06, relaxed": 3.44}, {"member": "cell 3, site 75 (In4)", "r²SCAN": 3.16, "HSE06": 3.08, "DD-PBE0": 3.49, "HISS": 3.66, "HSE06, relaxed": 3.1}, {"member": "cell 3, site 82 (In2Si)", "r²SCAN": 3.05, "HSE06": 3.09, "DD-PBE0": 3.51, "HISS": 3.76, "HSE06, relaxed": 3.15}, {"member": "cell 4, site 118 (In4)", "r²SCAN": 2.93, "HSE06": 2.88, "DD-PBE0": 3.31, "HISS": 3.55, "HSE06, relaxed": 2.96}, {"member": "cell 4, site 76 (In2Si)", "r²SCAN": 3.42, "HSE06": 3.31, "DD-PBE0": 3.7, "HISS": 3.85, "HSE06, relaxed": 3.36}, {"member": "cell 5, site 101 (In2Si)", "r²SCAN": 2.84, "HSE06": 2.84, "DD-PBE0": 3.24, "HISS": 3.35, "HSE06, relaxed": 2.88}, {"member": "cell 5, site 87 (In2Si)", "r²SCAN": 3.54, "HSE06": 3.57, "DD-PBE0": 4.0, "HISS": 4.26, "HSE06, relaxed": 3.61}, {"member": "cell 6, site 103 (In3)", "r²SCAN": 2.7, "HSE06": 2.68, "DD-PBE0": 3.1, "HISS": 3.3, "HSE06, relaxed": 2.73}, {"member": "cell 6, site 98 (In3)", "r²SCAN": 2.61, "HSE06": 2.62, "DD-PBE0": 3.05, "HISS": 3.31, "HSE06, relaxed": 2.67}], "agreement": {"margin": 0.05, "all methods": {"on_each_member's_sign": {"agree": 12, "disagree": 0}, "on_each_pair's_order": {"agree": 58, "disagree": 1, "too_close_to_tell": 7}}, "HSE06 against r²SCAN": {"on_each_member's_sign": {"agree": 12, "disagree": 0}, "on_each_pair's_order": {"agree": 61, "disagree": 0, "too_close_to_tell": 5}, "mean_difference": -0.0517, "mean_absolute_difference_as_percent_of_the_mean_size": 2.2, "mean_absolute_difference_in_changes_between_members_as_percent_of_their_mean_size": 16.7}, "DD-PBE0 against r²SCAN": {"on_each_member's_sign": {"agree": 12, "disagree": 0}, "on_each_pair's_order": {"agree": 61, "disagree": 0, "too_close_to_tell": 5}, "mean_difference": 0.36, "mean_absolute_difference_as_percent_of_the_mean_size": 12.1, "mean_absolute_difference_in_changes_between_members_as_percent_of_their_mean_size": 19.8}, "HISS against r²SCAN": {"on_each_member's_sign": {"agree": 12, "disagree": 0}, "on_each_pair's_order": {"agree": 59, "disagree": 1, "too_close_to_tell": 6}, "mean_difference": 0.552, "mean_absolute_difference_as_percent_of_the_mean_size": 18.5, "mean_absolute_difference_in_changes_between_members_as_percent_of_their_mean_size": 33.1}, "HSE06, relaxed against r²SCAN": {"on_each_member's_sign": {"agree": 12, "disagree": 0}, "on_each_pair's_order": {"agree": 62, "disagree": 0, "too_close_to_tell": 4}, "mean_difference": -0.0075, "mean_absolute_difference_as_percent_of_the_mean_size": 2.1, "mean_absolute_difference_in_changes_between_members_as_percent_of_their_mean_size": 17.2}}}, {"quantity": "the formation energy at charge −1, in eV", "methods_and_checks": ["Plane-wave PAW DFT, in periodic amorphous cells of 52 to 72 metal atoms that a learned potential quenched and r²SCAN relaxed. r²SCAN found the structures, and the hybrids are single points there. DD-PBE0 has 1/ε∞ of exact exchange, and HISS is a double range-separated hybrid. \"HSE06, relaxed\" is no single point, but has each structure converged again in HSE06. At each charge DFT relaxed starting structures about the site, and for a full shell that stayed there a learned potential proposed more. The lowest form at the site was taken, which needn't be the lowest in the cell. Where hops were searched, it then settled, step by step, into any lower minimum that it reaches with its electrons kept, either over less than 0.2 eV or, if that minimum is no hop away, by a way no higher than its lowest hop. Values are for the settled form unless they say otherwise. Only forms with the H on metal were searched, and a hydroxyl beside trapped electrons may lie lower, as one did by 1.1 eV in r²SCAN in a cell of amorphous SnO₂. Further electrons count as the defect's if a metal within 4.2 Å of the H has a good share of them, so their trap may be a new bond beside it. Some starts at −1 moved metals, an O or the H by 1 to 3 Å to make room for one, and how fast such a form arises is unknown. The learned potential followed up only the first round of those starts, and only where that gave a new or lower form. A formation energy has the Fermi level at the conduction edge, counts O from ½O₂ and H from ½H₂ at rest, and has Kumagai and Oba's correction for a charge's images. A level (q/q′) is the Fermi level at which those charges tie. Levels are counted from the same method's conduction edge in the perfect cell, with its atoms at rest, so a negative one is in the gap and a positive one in the band. A site that has no such form, as one that traps nothing, has no value. A random sample of defects was repeated, across some tens of amorphous oxides of In or Sn with various other cations. From each method's conduction edge, 136 levels lay on average 0.53 eV higher in r²SCAN than in the RPA with G₀W₀'s edge, and 0.38 higher in HSE06 (20 and 14% of G₀W₀'s gap). DD-PBE0's and HISS's differed from the RPA's by 2 and 4% of it (root mean squares), though their gaps are 19 and 23% wider. None of those was a one-electron level, or that of a hydroxyl's own search. Shallow forms may ionise in a larger cell. Nothing that this method gives for defects in this film has been checked against measurements. Against six measured amorphous oxides with Sn or Mg, HSE06's gaps were on average 31% too narrow, and HISS's and DD-PBE0's 12 and 15% off (root mean squares). What follows is of the same method in oxides of In, Ga and Zn alone. We found no measured thermodynamic level or formation energy of this defect in an amorphous film, so those and their trends with composition are unchecked. In crystalline ZnO, r²SCAN makes H on an O site a shallow donor, as is observed. Five of hydrogen's harmonic wavenumbers in crystalline ZnO and In₂O₃ were 5.3% from measured ones in r²SCAN (root mean square, with the stretches' anharmonicity taken out), which just misses our bar of 5%. This defect's two were 8% low and 5% high. HSE06's gap of amorphous InGaZnO₄ is 21% under measured ones, and DD-PBE0's and HISS's are 8 to 9% over."], "members": [{"member": "cell 1, site 109 (In4)", "note": "Its trapped form is shallow in r²SCAN.", "r²SCAN": 4.56, "HSE06": 4.07, "DD-PBE0": 3.72, "HISS": 3.99, "HSE06, relaxed": 4.04}, {"member": "cell 1, site 111 (In4)", "r²SCAN": 6.12, "HSE06": 5.55, "DD-PBE0": 5.18, "HISS": 5.44, "HSE06, relaxed": 5.52}, {"member": "cell 2, site 64 (In4)", "note": "Its trapped form is shallow in r²SCAN.", "r²SCAN": 4.76, "HSE06": 4.3, "DD-PBE0": 3.94, "HISS": 4.26, "HSE06, relaxed": 4.26}, {"member": "cell 2, site 80 (In2Si)", "note": "Its trapped form is shallow in r²SCAN.", "r²SCAN": 6.51, "HSE06": 6.19, "DD-PBE0": 5.86, "HISS": 6.3, "HSE06, relaxed": 6.1}, {"member": "cell 3, site 75 (In4)", "note": "Its trapped form is shallow in r²SCAN.", "r²SCAN": 4.52, "HSE06": 4.14, "DD-PBE0": 3.8, "HISS": 4.24, "HSE06, relaxed": 4.07}, {"member": "cell 3, site 82 (In2Si)", "note": "Its trapped form is shallow in r²SCAN.", "r²SCAN": 4.96, "HSE06": 4.74, "DD-PBE0": 4.42, "HISS": 4.97, "HSE06, relaxed": 4.67}, {"member": "cell 4, site 118 (In4)", "note": "Its trapped form is shallow in r²SCAN.", "r²SCAN": 4.73, "HSE06": 4.28, "DD-PBE0": 3.94, "HISS": 4.35, "HSE06, relaxed": 4.25}, {"member": "cell 4, site 76 (In2Si)", "note": "Its trapped form is shallow in r²SCAN.", "r²SCAN": 5.9, "HSE06": 5.57, "DD-PBE0": 5.25, "HISS": 5.69, "HSE06, relaxed": 5.55}, {"member": "cell 5, site 101 (In2Si)", "note": "Its trapped form is shallow in r²SCAN.", "r²SCAN": 5.03, "HSE06": 4.76, "DD-PBE0": 4.42, "HISS": 4.86, "HSE06, relaxed": 4.69}, {"member": "cell 5, site 87 (In2Si)", "r²SCAN": 5.59, "HSE06": 5.36, "DD-PBE0": 5.05, "HISS": 5.63, "HSE06, relaxed": 5.24}, {"member": "cell 6, site 103 (In3)", "note": "Its trapped form is shallow in r²SCAN.", "r²SCAN": 4.22, "HSE06": 3.87, "DD-PBE0": 3.53, "HISS": 3.93, "HSE06, relaxed": 3.78}, {"member": "cell 6, site 98 (In3)", "note": "Its trapped form is shallow in r²SCAN.", "r²SCAN": 5.2, "HSE06": 4.86, "DD-PBE0": 4.54, "HISS": 4.99, "HSE06, relaxed": 4.81}], "agreement": {"margin": 0.05, "all methods": {"on_each_member's_sign": {"agree": 12, "disagree": 0}, "on_each_pair's_order": {"agree": 59, "disagree": 3, "too_close_to_tell": 4}}, "HSE06 against r²SCAN": {"on_each_member's_sign": {"agree": 12, "disagree": 0}, "on_each_pair's_order": {"agree": 62, "disagree": 0, "too_close_to_tell": 4}, "mean_difference": -0.367, "mean_absolute_difference_as_percent_of_the_mean_size": 7.1, "mean_absolute_difference_in_changes_between_members_as_percent_of_their_mean_size": 15.2}, "DD-PBE0 against r²SCAN": {"on_each_member's_sign": {"agree": 12, "disagree": 0}, "on_each_pair's_order": {"agree": 62, "disagree": 1, "too_close_to_tell": 3}, "mean_difference": -0.704, "mean_absolute_difference_as_percent_of_the_mean_size": 13.6, "mean_absolute_difference_in_changes_between_members_as_percent_of_their_mean_size": 17.4}, "HISS against r²SCAN": {"on_each_member's_sign": {"agree": 12, "disagree": 0}, "on_each_pair's_order": {"agree": 59, "disagree": 3, "too_close_to_tell": 4}, "mean_difference": -0.287, "mean_absolute_difference_as_percent_of_the_mean_size": 5.7, "mean_absolute_difference_in_changes_between_members_as_percent_of_their_mean_size": 30.4}, "HSE06, relaxed against r²SCAN": {"on_each_member's_sign": {"agree": 12, "disagree": 0}, "on_each_pair's_order": {"agree": 62, "disagree": 0, "too_close_to_tell": 4}, "mean_difference": -0.427, "mean_absolute_difference_as_percent_of_the_mean_size": 8.2, "mean_absolute_difference_in_changes_between_members_as_percent_of_their_mean_size": 12.7}}}, {"quantity": "the energy of filling the same site's vacancy from H₂, from charge 0 to +1, for each H and with electrons at the conduction edge, in eV", "methods_and_checks": ["Plane-wave PAW DFT, in periodic amorphous cells of 52 to 72 metal atoms that a learned potential quenched and r²SCAN relaxed. r²SCAN found the structures, and the hybrids are single points there. DD-PBE0 has 1/ε∞ of exact exchange, and HISS is a double range-separated hybrid. \"HSE06, relaxed\" is no single point, but has each structure converged again in HSE06. At each charge DFT relaxed starting structures about the site, and for a full shell that stayed there a learned potential proposed more. The lowest form at the site was taken, which needn't be the lowest in the cell. Where hops were searched, it then settled, step by step, into any lower minimum that it reaches with its electrons kept, either over less than 0.2 eV or, if that minimum is no hop away, by a way no higher than its lowest hop. Values are for the settled form unless they say otherwise. Only forms with the H on metal were searched, and a hydroxyl beside trapped electrons may lie lower, as one did by 1.1 eV in r²SCAN in a cell of amorphous SnO₂. Further electrons count as the defect's if a metal within 4.2 Å of the H has a good share of them, so their trap may be a new bond beside it. Some starts at −1 moved metals, an O or the H by 1 to 3 Å to make room for one, and how fast such a form arises is unknown. The learned potential followed up only the first round of those starts, and only where that gave a new or lower form. A formation energy has the Fermi level at the conduction edge, counts O from ½O₂ and H from ½H₂ at rest, and has Kumagai and Oba's correction for a charge's images. A level (q/q′) is the Fermi level at which those charges tie. Levels are counted from the same method's conduction edge in the perfect cell, with its atoms at rest, so a negative one is in the gap and a positive one in the band. A site that has no such form, as one that traps nothing, has no value. A random sample of defects was repeated, across some tens of amorphous oxides of In or Sn with various other cations. From each method's conduction edge, 136 levels lay on average 0.53 eV higher in r²SCAN than in the RPA with G₀W₀'s edge, and 0.38 higher in HSE06 (20 and 14% of G₀W₀'s gap). DD-PBE0's and HISS's differed from the RPA's by 2 and 4% of it (root mean squares), though their gaps are 19 and 23% wider. None of those was a one-electron level, or that of a hydroxyl's own search. Shallow forms may ionise in a larger cell. Nothing that this method gives for defects in this film has been checked against measurements. Against six measured amorphous oxides with Sn or Mg, HSE06's gaps were on average 31% too narrow, and HISS's and DD-PBE0's 12 and 15% off (root mean squares). What follows is of the same method in oxides of In, Ga and Zn alone. We found no measured thermodynamic level or formation energy of this defect in an amorphous film, so those and their trends with composition are unchecked. In crystalline ZnO, r²SCAN makes H on an O site a shallow donor, as is observed. Five of hydrogen's harmonic wavenumbers in crystalline ZnO and In₂O₃ were 5.3% from measured ones in r²SCAN (root mean square, with the stretches' anharmonicity taken out), which just misses our bar of 5%. This defect's two were 8% low and 5% high. HSE06's gap of amorphous InGaZnO₄ is 21% under measured ones, and DD-PBE0's and HISS's are 8 to 9% over."], "members": [{"member": "cell 1, site 109 (In4)", "r²SCAN": -0.27, "HSE06": -0.02, "DD-PBE0": 0.35, "HISS": 0.24, "HSE06, relaxed": 0.03}, {"member": "cell 1, site 111 (In4)", "note": "The bare vacancy is shallow in r²SCAN.", "r²SCAN": -0.51, "HSE06": -0.4, "DD-PBE0": -0.1, "HISS": -0.42, "HSE06, relaxed": -0.34}, {"member": "cell 2, site 64 (In4)", "note": "The bare vacancy is shallow in r²SCAN.", "r²SCAN": -0.68, "HSE06": -0.58, "DD-PBE0": -0.27, "HISS": -0.63, "HSE06, relaxed": -0.52}, {"member": "cell 2, site 80 (In2Si)", "r²SCAN": -1.25, "HSE06": -1.17, "DD-PBE0": -0.82, "HISS": -1.05, "HSE06, relaxed": -1.14}, {"member": "cell 3, site 75 (In4)", "note": "The bare vacancy is shallow in r²SCAN.", "r²SCAN": -0.49, "HSE06": -0.29, "DD-PBE0": 0.05, "HISS": -0.18, "HSE06, relaxed": -0.26}, {"member": "cell 3, site 82 (In2Si)", "r²SCAN": -1.72, "HSE06": -1.46, "DD-PBE0": -1.1, "HISS": -1.28, "HSE06, relaxed": -1.42}, {"member": "cell 4, site 118 (In4)", "r²SCAN": -0.08, "HSE06": 0.13, "DD-PBE0": 0.48, "HISS": 0.29, "HSE06, relaxed": 0.18}, {"member": "cell 4, site 76 (In2Si)", "r²SCAN": -1.48, "HSE06": -1.38, "DD-PBE0": -1.06, "HISS": -1.34, "HSE06, relaxed": -1.31}, {"member": "cell 5, site 101 (In2Si)", "r²SCAN": -1.32, "HSE06": -1.13, "DD-PBE0": -0.8, "HISS": -1.15, "HSE06, relaxed": -1.08}, {"member": "cell 5, site 87 (In2Si)", "r²SCAN": -1.02, "HSE06": -0.91, "DD-PBE0": -0.55, "HISS": -0.8, "HSE06, relaxed": -0.86}, {"member": "cell 6, site 103 (In3)", "note": "The bare vacancy is shallow in r²SCAN.", "r²SCAN": -0.43, "HSE06": -0.21, "DD-PBE0": 0.13, "HISS": -0.05, "HSE06, relaxed": -0.14}, {"member": "cell 6, site 98 (In3)", "note": "The bare vacancy is shallow in r²SCAN.", "r²SCAN": -0.67, "HSE06": -0.53, "DD-PBE0": -0.2, "HISS": -0.47, "HSE06, relaxed": -0.47}], "agreement": {"margin": 0.05, "all methods": {"on_each_member's_sign": {"agree": 8, "disagree": 3, "too_close_to_tell": 1}, "on_each_pair's_order": {"agree": 60, "disagree": 2, "too_close_to_tell": 4}}, "HSE06 against r²SCAN": {"on_each_member's_sign": {"agree": 10, "disagree": 1, "too_close_to_tell": 1}, "on_each_pair's_order": {"agree": 63, "disagree": 0, "too_close_to_tell": 3}, "mean_difference": 0.164, "mean_absolute_difference_as_percent_of_the_mean_size": 19.9, "mean_absolute_difference_in_changes_between_members_as_percent_of_their_mean_size": 12.3}, "DD-PBE0 against r²SCAN": {"on_each_member's_sign": {"agree": 8, "disagree": 3, "too_close_to_tell": 1}, "on_each_pair's_order": {"agree": 62, "disagree": 0, "too_close_to_tell": 4}, "mean_difference": 0.503, "mean_absolute_difference_as_percent_of_the_mean_size": 60.8, "mean_absolute_difference_in_changes_between_members_as_percent_of_their_mean_size": 15.0}, "HISS against r²SCAN": {"on_each_member's_sign": {"agree": 9, "disagree": 2, "too_close_to_tell": 1}, "on_each_pair's_order": {"agree": 61, "disagree": 1, "too_close_to_tell": 4}, "mean_difference": 0.257, "mean_absolute_difference_as_percent_of_the_mean_size": 31.0, "mean_absolute_difference_in_changes_between_members_as_percent_of_their_mean_size": 27.8}, "HSE06, relaxed against r²SCAN": {"on_each_member's_sign": {"agree": 10, "disagree": 1, "too_close_to_tell": 1}, "on_each_pair's_order": {"agree": 63, "disagree": 1, "too_close_to_tell": 2}, "mean_difference": 0.216, "mean_absolute_difference_as_percent_of_the_mean_size": 26.1, "mean_absolute_difference_in_changes_between_members_as_percent_of_their_mean_size": 12.2}}}, {"quantity": "the energy of filling the same site's vacancy from H₂, from charge +2 to +1, for each H and with electrons at the conduction edge, in eV", "methods_and_checks": ["Plane-wave PAW DFT, in periodic amorphous cells of 52 to 72 metal atoms that a learned potential quenched and r²SCAN relaxed. r²SCAN found the structures, and the hybrids are single points there. DD-PBE0 has 1/ε∞ of exact exchange, and HISS is a double range-separated hybrid. \"HSE06, relaxed\" is no single point, but has each structure converged again in HSE06. At each charge DFT relaxed starting structures about the site, and for a full shell that stayed there a learned potential proposed more. The lowest form at the site was taken, which needn't be the lowest in the cell. Where hops were searched, it then settled, step by step, into any lower minimum that it reaches with its electrons kept, either over less than 0.2 eV or, if that minimum is no hop away, by a way no higher than its lowest hop. Values are for the settled form unless they say otherwise. Only forms with the H on metal were searched, and a hydroxyl beside trapped electrons may lie lower, as one did by 1.1 eV in r²SCAN in a cell of amorphous SnO₂. Further electrons count as the defect's if a metal within 4.2 Å of the H has a good share of them, so their trap may be a new bond beside it. Some starts at −1 moved metals, an O or the H by 1 to 3 Å to make room for one, and how fast such a form arises is unknown. The learned potential followed up only the first round of those starts, and only where that gave a new or lower form. A formation energy has the Fermi level at the conduction edge, counts O from ½O₂ and H from ½H₂ at rest, and has Kumagai and Oba's correction for a charge's images. A level (q/q′) is the Fermi level at which those charges tie. Levels are counted from the same method's conduction edge in the perfect cell, with its atoms at rest, so a negative one is in the gap and a positive one in the band. A site that has no such form, as one that traps nothing, has no value. A random sample of defects was repeated, across some tens of amorphous oxides of In or Sn with various other cations. From each method's conduction edge, 136 levels lay on average 0.53 eV higher in r²SCAN than in the RPA with G₀W₀'s edge, and 0.38 higher in HSE06 (20 and 14% of G₀W₀'s gap). DD-PBE0's and HISS's differed from the RPA's by 2 and 4% of it (root mean squares), though their gaps are 19 and 23% wider. None of those was a one-electron level, or that of a hydroxyl's own search. Shallow forms may ionise in a larger cell. Nothing that this method gives for defects in this film has been checked against measurements. Against six measured amorphous oxides with Sn or Mg, HSE06's gaps were on average 31% too narrow, and HISS's and DD-PBE0's 12 and 15% off (root mean squares). What follows is of the same method in oxides of In, Ga and Zn alone. We found no measured thermodynamic level or formation energy of this defect in an amorphous film, so those and their trends with composition are unchecked. In crystalline ZnO, r²SCAN makes H on an O site a shallow donor, as is observed. Five of hydrogen's harmonic wavenumbers in crystalline ZnO and In₂O₃ were 5.3% from measured ones in r²SCAN (root mean square, with the stretches' anharmonicity taken out), which just misses our bar of 5%. This defect's two were 8% low and 5% high. HSE06's gap of amorphous InGaZnO₄ is 21% under measured ones, and DD-PBE0's and HISS's are 8 to 9% over."], "members": [{"member": "cell 1, site 109 (In4)", "r²SCAN": -0.58, "HSE06": -0.64, "DD-PBE0": -1.04, "HISS": -1.01, "HSE06, relaxed": -0.74}, {"member": "cell 1, site 111 (In4)", "r²SCAN": 0.14, "HSE06": 0.02, "DD-PBE0": -0.39, "HISS": -0.42, "HSE06, relaxed": -0.04}, {"member": "cell 2, site 80 (In2Si)", "r²SCAN": 0.93, "HSE06": 0.7, "DD-PBE0": 0.29, "HISS": 0.24, "HSE06, relaxed": 0.64}, {"member": "cell 3, site 75 (In4)", "r²SCAN": -0.21, "HSE06": -0.31, "DD-PBE0": -0.72, "HISS": -0.7, "HSE06, relaxed": -0.36}, {"member": "cell 3, site 82 (In2Si)", "r²SCAN": 0.87, "HSE06": 0.79, "DD-PBE0": 0.39, "HISS": 0.45, "HSE06, relaxed": 0.79}, {"member": "cell 4, site 118 (In4)", "r²SCAN": -0.32, "HSE06": -0.49, "DD-PBE0": -0.9, "HISS": -0.94, "HSE06, relaxed": -0.54}, {"member": "cell 4, site 76 (In2Si)", "r²SCAN": -0.24, "HSE06": -0.43, "DD-PBE0": -0.85, "HISS": -0.92, "HSE06, relaxed": -0.53}, {"member": "cell 5, site 101 (In2Si)", "r²SCAN": -0.7, "HSE06": -0.79, "DD-PBE0": -1.23, "HISS": -1.4, "HSE06, relaxed": -0.82}, {"member": "cell 5, site 87 (In2Si)", "r²SCAN": 0.44, "HSE06": 0.32, "DD-PBE0": -0.1, "HISS": -0.17, "HSE06, relaxed": 0.3}, {"member": "cell 6, site 103 (In3)", "r²SCAN": 0.94, "HSE06": 0.73, "DD-PBE0": 0.29, "HISS": 0.22}, {"member": "cell 6, site 98 (In3)", "r²SCAN": 0.03, "HSE06": -0.06, "DD-PBE0": -0.48, "HISS": -0.5}], "agreement": {"margin": 0.05, "all methods": {"on_each_member's_sign": {"agree": 8, "disagree": 2, "too_close_to_tell": 1}, "on_each_pair's_order": {"agree": 50, "disagree": 2, "too_close_to_tell": 3}}, "HSE06 against r²SCAN": {"on_each_member's_sign": {"agree": 9, "disagree": 0, "too_close_to_tell": 2}, "on_each_pair's_order": {"agree": 51, "disagree": 2, "too_close_to_tell": 2}, "mean_difference": -0.133, "mean_absolute_difference_as_percent_of_the_mean_size": 27.0, "mean_absolute_difference_in_changes_between_members_as_percent_of_their_mean_size": 9.5}, "DD-PBE0 against r²SCAN": {"on_each_member's_sign": {"agree": 8, "disagree": 2, "too_close_to_tell": 1}, "on_each_pair's_order": {"agree": 50, "disagree": 2, "too_close_to_tell": 3}, "mean_difference": -0.549, "mean_absolute_difference_as_percent_of_the_mean_size": 111.9, "mean_absolute_difference_in_changes_between_members_as_percent_of_their_mean_size": 10.5}, "HISS against r²SCAN": {"on_each_member's_sign": {"agree": 8, "disagree": 2, "too_close_to_tell": 1}, "on_each_pair's_order": {"agree": 50, "disagree": 2, "too_close_to_tell": 3}, "mean_difference": -0.586, "mean_absolute_difference_as_percent_of_the_mean_size": 119.4, "mean_absolute_difference_in_changes_between_members_as_percent_of_their_mean_size": 18.1}, "HSE06, relaxed against r²SCAN": {"on_each_member's_sign": {"agree": 8, "disagree": 0, "too_close_to_tell": 1}, "on_each_pair's_order": {"agree": 33, "disagree": 1, "too_close_to_tell": 2}, "mean_difference": -0.181, "mean_absolute_difference_as_percent_of_the_mean_size": 36.8, "mean_absolute_difference_in_changes_between_members_as_percent_of_their_mean_size": 12.1}}}, {"quantity": "the barrier of the lowest hop found at charge +1 (from H on metal to a hydroxyl), in eV", "methods_and_checks": ["Plane-wave PAW DFT, in periodic amorphous cells of 52 to 72 metal atoms that a learned potential quenched and r²SCAN relaxed. r²SCAN found the structures, and the hybrids are single points there. DD-PBE0 has 1/ε∞ of exact exchange, and HISS is a double range-separated hybrid. \"HSE06, relaxed\" is no single point, but has each structure converged again in HSE06. At each charge DFT relaxed starting structures about the site, and for a full shell that stayed there a learned potential proposed more. The lowest form at the site was taken, which needn't be the lowest in the cell. Where hops were searched, it then settled, step by step, into any lower minimum that it reaches with its electrons kept, either over less than 0.2 eV or, if that minimum is no hop away, by a way no higher than its lowest hop. Values are for the settled form unless they say otherwise. Only forms with the H on metal were searched, and a hydroxyl beside trapped electrons may lie lower, as one did by 1.1 eV in r²SCAN in a cell of amorphous SnO₂. Further electrons count as the defect's if a metal within 4.2 Å of the H has a good share of them, so their trap may be a new bond beside it. Some starts at −1 moved metals, an O or the H by 1 to 3 Å to make room for one, and how fast such a form arises is unknown. The learned potential followed up only the first round of those starts, and only where that gave a new or lower form. A hop moves an O or H by over 1.5 Å to another site, or changes what an H is bonded to. It keeps any trapped electrons at every minimum and saddle on its way, and in r²SCAN has a barrier back of at least 0.15 eV. Its barrier is r²SCAN's highest saddle over the start, with no zero-point energy or correction for images. Where it has several, those within 0.1 eV of that one were tested too, and some lower ones, as where its prefactor is large. Its rate adds the waiting time over any of them that lengthens the wait by a quarter or more in some method. An untested one may still be the slowest. A rate is along that one way, and counts no time in any minimum but the start. A hop's end may fall further. A single hop may be undone, so these aren't the activation energies of diffusion. A hop is a site's lowest of its sort in r²SCAN, even where the defect would sooner ionise. A site has no value where none of that sort was converged, and may have none where its search suggests a lower one, so those that have one needn't be typical. Nor has it one in a method in which the hop is shallow, with a filled level at its start or a counted saddle over the conduction edge or within 0.3 eV of it. A random sample of defects was repeated, across some tens of amorphous oxides of In or Sn with various other cations. Against the RPA at the same structures, 227 barriers differed by 14% of their mean in r²SCAN, 8% in HSE06, 7% in DD-PBE0 and 18% in HISS (root mean squares). On average r²SCAN's were 7% lower, and HISS's 7% higher. The following tests are of the same methods in amorphous In–Ga–Zn oxides, and not in this film. Converged again in cells eight times as large, in r²SCAN at the lower cutoff, 61 barriers moved by 0.10 eV (root mean square; 12% of their mean), and most where the defect rearranges the film widely. Nine more had saddles whose filled level lay over r²SCAN's conduction edge or within 0.3 eV of it, and at least four of those ionised. Even with their electrons kept at the defect, the nine fell by 25% on average (17% in HSE06 at those structures), and two by over 75%. Nothing that this method gives for defects in this film has been checked against measurements. Against six measured amorphous oxides with Sn or Mg, HSE06's gaps were on average 31% too narrow, and HISS's and DD-PBE0's 12 and 15% off (root mean squares). What follows is of the same method in oxides of In, Ga and Zn alone. We found no measured barrier or rate that is known to be this defect's, so these values are unchecked. Models of films' anneals and transistors' drift that were built on like calculations have missed their tests against measurements."], "members": [{"member": "cell 1, site 109 (In4)", "r²SCAN": 1.1, "HSE06": 1.06, "DD-PBE0": 1.08, "HISS": 1.17, "HSE06, relaxed": 1.09}, {"member": "cell 1, site 111 (In4)", "r²SCAN": 0.52, "HSE06": 0.53, "DD-PBE0": 0.57, "HISS": 0.71, "HSE06, relaxed": 0.54}, {"member": "cell 2, site 64 (In4)", "note": "Its own metals are In3. In r²SCAN it would probably ionise first.", "r²SCAN": 1.81, "HSE06": 1.88, "DD-PBE0": 1.93, "HISS": 2.14, "HSE06, relaxed": 1.87}, {"member": "cell 2, site 80 (In2Si)", "r²SCAN": 1.41, "HSE06": 1.57, "DD-PBE0": 1.62, "HISS": 1.84, "HSE06, relaxed": 1.56}, {"member": "cell 3, site 75 (In4)", "r²SCAN": 0.58, "HSE06": 0.52, "DD-PBE0": 0.52, "HISS": 0.54, "HSE06, relaxed": 0.54}, {"member": "cell 3, site 82 (In2Si)", "r²SCAN": 1.41, "HSE06": 1.49, "DD-PBE0": 1.54, "HISS": 1.75, "HSE06, relaxed": 1.48}, {"member": "cell 4, site 118 (In4)", "r²SCAN": 0.8, "HSE06": 0.9, "DD-PBE0": 0.94, "HISS": 1.12, "HSE06, relaxed": 0.91}, {"member": "cell 4, site 76 (In2Si)", "r²SCAN": 1.18, "HSE06": 1.22, "DD-PBE0": 1.26, "HISS": 1.46, "HSE06, relaxed": 1.2}, {"member": "cell 5, site 101 (In2Si)", "note": "In r²SCAN it would probably ionise first.", "r²SCAN": 1.99, "HSE06": 2.01, "DD-PBE0": 2.07, "HISS": 2.42, "HSE06, relaxed": 2.0}, {"member": "cell 6, site 103 (In3)", "r²SCAN": 0.96, "HSE06": 0.96, "DD-PBE0": 0.99, "HISS": 1.13, "HSE06, relaxed": 0.94}, {"member": "cell 6, site 98 (In3)", "r²SCAN": 0.93, "HSE06": 1.0, "DD-PBE0": 1.04, "HISS": 1.26, "HSE06, relaxed": 0.98}], "agreement": {"margin": 0.05, "all methods": {"on_each_member's_sign": {"agree": 11, "disagree": 0}, "on_each_pair's_order": {"agree": 48, "disagree": 2, "too_close_to_tell": 5}}, "HSE06 against r²SCAN": {"on_each_member's_sign": {"agree": 11, "disagree": 0}, "on_each_pair's_order": {"agree": 52, "disagree": 0, "too_close_to_tell": 3}, "mean_difference": 0.0409, "mean_absolute_difference_as_percent_of_the_mean_size": 5.1, "mean_absolute_difference_in_changes_between_members_as_percent_of_their_mean_size": 13.5}, "DD-PBE0 against r²SCAN": {"on_each_member's_sign": {"agree": 11, "disagree": 0}, "on_each_pair's_order": {"agree": 50, "disagree": 0, "too_close_to_tell": 5}, "mean_difference": 0.0791, "mean_absolute_difference_as_percent_of_the_mean_size": 8.1, "mean_absolute_difference_in_changes_between_members_as_percent_of_their_mean_size": 16.1}, "HISS against r²SCAN": {"on_each_member's_sign": {"agree": 11, "disagree": 0}, "on_each_pair's_order": {"agree": 48, "disagree": 2, "too_close_to_tell": 5}, "mean_difference": 0.259, "mean_absolute_difference_as_percent_of_the_mean_size": 23.1, "mean_absolute_difference_in_changes_between_members_as_percent_of_their_mean_size": 30.3}, "HSE06, relaxed against r²SCAN": {"on_each_member's_sign": {"agree": 11, "disagree": 0}, "on_each_pair's_order": {"agree": 51, "disagree": 0, "too_close_to_tell": 4}, "mean_difference": 0.0382, "mean_absolute_difference_as_percent_of_the_mean_size": 4.4, "mean_absolute_difference_in_changes_between_members_as_percent_of_their_mean_size": 12.0}}}, {"quantity": "the barrier of the lowest hop found at charge +1 (H moves among the metals), in eV", "methods_and_checks": ["Plane-wave PAW DFT, in periodic amorphous cells of 52 to 72 metal atoms that a learned potential quenched and r²SCAN relaxed. r²SCAN found the structures, and the hybrids are single points there. DD-PBE0 has 1/ε∞ of exact exchange, and HISS is a double range-separated hybrid. \"HSE06, relaxed\" is no single point, but has each structure converged again in HSE06. At each charge DFT relaxed starting structures about the site, and for a full shell that stayed there a learned potential proposed more. The lowest form at the site was taken, which needn't be the lowest in the cell. Where hops were searched, it then settled, step by step, into any lower minimum that it reaches with its electrons kept, either over less than 0.2 eV or, if that minimum is no hop away, by a way no higher than its lowest hop. Values are for the settled form unless they say otherwise. Only forms with the H on metal were searched, and a hydroxyl beside trapped electrons may lie lower, as one did by 1.1 eV in r²SCAN in a cell of amorphous SnO₂. Further electrons count as the defect's if a metal within 4.2 Å of the H has a good share of them, so their trap may be a new bond beside it. Some starts at −1 moved metals, an O or the H by 1 to 3 Å to make room for one, and how fast such a form arises is unknown. The learned potential followed up only the first round of those starts, and only where that gave a new or lower form. A hop moves an O or H by over 1.5 Å to another site, or changes what an H is bonded to. It keeps any trapped electrons at every minimum and saddle on its way, and in r²SCAN has a barrier back of at least 0.15 eV. Its barrier is r²SCAN's highest saddle over the start, with no zero-point energy or correction for images. Where it has several, those within 0.1 eV of that one were tested too, and some lower ones, as where its prefactor is large. Its rate adds the waiting time over any of them that lengthens the wait by a quarter or more in some method. An untested one may still be the slowest. A rate is along that one way, and counts no time in any minimum but the start. A hop's end may fall further. A single hop may be undone, so these aren't the activation energies of diffusion. A hop is a site's lowest of its sort in r²SCAN, even where the defect would sooner ionise. A site has no value where none of that sort was converged, and may have none where its search suggests a lower one, so those that have one needn't be typical. Nor has it one in a method in which the hop is shallow, with a filled level at its start or a counted saddle over the conduction edge or within 0.3 eV of it. A random sample of defects was repeated, across some tens of amorphous oxides of In or Sn with various other cations. Against the RPA at the same structures, 227 barriers differed by 14% of their mean in r²SCAN, 8% in HSE06, 7% in DD-PBE0 and 18% in HISS (root mean squares). On average r²SCAN's were 7% lower, and HISS's 7% higher. The following tests are of the same methods in amorphous In–Ga–Zn oxides, and not in this film. Converged again in cells eight times as large, in r²SCAN at the lower cutoff, 61 barriers moved by 0.10 eV (root mean square; 12% of their mean), and most where the defect rearranges the film widely. Nine more had saddles whose filled level lay over r²SCAN's conduction edge or within 0.3 eV of it, and at least four of those ionised. Even with their electrons kept at the defect, the nine fell by 25% on average (17% in HSE06 at those structures), and two by over 75%. Nothing that this method gives for defects in this film has been checked against measurements. Against six measured amorphous oxides with Sn or Mg, HSE06's gaps were on average 31% too narrow, and HISS's and DD-PBE0's 12 and 15% off (root mean squares). What follows is of the same method in oxides of In, Ga and Zn alone. We found no measured barrier or rate that is known to be this defect's, so these values are unchecked. Models of films' anneals and transistors' drift that were built on like calculations have missed their tests against measurements."], "members": [{"member": "cell 2, site 64 (In4)", "note": "Its own metals are In3. In r²SCAN it would probably ionise first.", "r²SCAN": 1.3, "HSE06": 1.33, "DD-PBE0": 1.35, "HISS": 1.43, "HSE06, relaxed": 1.33}, {"member": "cell 2, site 80 (In2Si)", "r²SCAN": 1.52, "HSE06": 1.68, "DD-PBE0": 1.72, "HISS": 1.9, "HSE06, relaxed": 1.72}, {"member": "cell 3, site 75 (In4)", "r²SCAN": 1.27, "HSE06": 1.2, "DD-PBE0": 1.2, "HSE06, relaxed": 1.18}, {"member": "cell 3, site 82 (In2Si)", "r²SCAN": 0.35, "HSE06": 0.35, "DD-PBE0": 0.35, "HISS": 0.36, "HSE06, relaxed": 0.34}, {"member": "cell 4, site 118 (In4)", "r²SCAN": 2.18, "HSE06": 2.16, "DD-PBE0": 2.18, "HISS": 2.29, "HSE06, relaxed": 2.16}, {"member": "cell 4, site 76 (In2Si)", "r²SCAN": 1.59, "HSE06": 1.55, "DD-PBE0": 1.56, "HISS": 1.63, "HSE06, relaxed": 1.59}, {"member": "cell 5, site 101 (In2Si)", "note": "In r²SCAN it would probably ionise first.", "r²SCAN": 1.39, "HSE06": 1.44, "DD-PBE0": 1.45, "HISS": 1.57, "HSE06, relaxed": 1.43}, {"member": "cell 5, site 87 (In2Si)", "r²SCAN": 1.16, "HSE06": 1.16, "DD-PBE0": 1.17, "HISS": 1.27, "HSE06, relaxed": 1.15}]}]}